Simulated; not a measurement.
{"formula": "Ba(BF4)2", "space_group": "C2/m", "property": "point defect", "of": {"defect": "Y on Ba's site"}, "method": {"name": "r²SCAN supercell at one k-point, searched from several starting structures in PBEsol, corrected for its size, and set against HSE06's band edges", "program": "VASP 6.6.1, with our DFT code for the band edges and the permittivity, and pydefect 0.10.1 for the correction", "known_error": "Twenty donors' levels were 0.15 eV from measured ones on average, but the seven deeper than 0.1 eV were 0.4 off and the worst 1.4; formation energies were 0.5 eV off for Schottky and Frenkel pairs, nearly all in halides, and a like calculation of neutral oxygen vacancies was 0.8 eV off."}, "notes": ["Charges from +1 to −3 were calculated, in a supercell of 55 atoms whose images lie 9.5 Å apart. There, at one mean-value k-point, away from Γ, VASP relaxed 17 defect structures with PBEsol, and then, with r²SCAN, the best at each charge that the defect held. A relaxation stops, often at its first step in the second functional, once it is predicted to gain under 4 meV more in the first or 8 meV in the second, and that gain is counted. One that runs out of steps may have up to 50 meV left. The size correction (after Kumagai and Oba) uses a static permittivity of 5.1 to 7.6 by axis.", "Only the nearest neighbours are listed, so longer bonds may be left out.", "The remaining notes are on the crystal's structure and ground state.", "The gap of a halide in r²SCAN is typically 25 to 35% too narrow, by our tests."], "caution": "Some of these results are doubtful; see the notes after them.", "values": {"stable_charges": null, "transition_levels": null, "formation_energy_with_fermi_level_at_valence_band_top_eV": null, "formation_energy_with_fermi_level_in_mid_gap_eV": null}, "structure": {"cell": {"a": 12.531, "b": 5.024, "c": 4.746, "beta": 111.95}, "sites": [["Ba", "2a", 0, 0, 0], ["B", "4i", 0.3481, 0, 0.2873], ["F", "4i", 0.2293, 0, 0.1421], ["F", "4i", 0.4004, 0, 0.0686], ["F", "8j", 0.1153, 0.2711, 0.5345]], "relaxed_in": "r²SCAN", "starting_structure": "a measured one from the Crystallography Open Database"}, "ground_state": {"method": "r²SCAN", "program": "our DFT code", "energy_above_hull_meV_per_atom": 0, "magnetic_order": "none"}, "notes_on_the_results": {"notes": ["The band edges are HSE06's, by our DFT code, 10.6 eV apart. Aligned by the mean electrostatic potential, HSE06's valence-band top lies 1.16 eV below r²SCAN's, and its conduction-band bottom 0.30 eV above r²SCAN's, whose gap is 9.16 eV with the supercell's settings. Unless it is said below, a deep level stays put while those edges move, so its depth changes by that edge's shift.", "The defect's levels aren't settled, since at a charge of +1, −2 and −3 the whole cell rearranged. Started from the same rearrangement, the perfect supercell gains nothing that matters in PBEsol, so the rearrangement is the defect's own, and reaches too far for this cell.", "The study goes on without counting those runs of the defect, so none of the numbers below is settled. That leaves no calculated state at a charge of +1, −2 and −3, though one there may be stable. It may lie far lower, so any formation energy below may be far too high, and any charge beyond those that were calculated is a guess. As the Fermi level rises through the gap, the defect's charge goes from 0 to −1. (0/−1) lies 10.10 eV above the valence-band top and 0.52 eV below the conduction-band bottom.", "At a charge of 0, with one unpaired electron and 95% of the atoms' spin on one Y, it has 10 F at 2.51 to 2.69 Å, where Ba had 10 F at 2.69 to 2.88 Å. At a charge of −1, it has 5 F at 2.33 to 2.43 Å, where Ba had 10 F at 2.69 to 2.88 Å (of which 5 F are now 3.08 to 3.59 Å away), and lies 0.8 Å off the site, and 2 F atoms have moved 0.9 Å away from the defect's site.", "Formation energy, not settled: 2.81 eV with the Fermi level in mid-gap (2.81 eV at the valence-band top and 2.29 eV at the conduction-band bottom), under the conditions of growth that favour the defect most, with chemical potentials, counted from the elements at 0 K, of −5.87 eV for Y and −6.32 eV for Ba, in equilibrium with elemental B, solid YF₃ from the Materials Project and solid Y(BF₄)₃ (structure by analogy).", "At a charge of −1 the defect can capture a hole from the valence-band top, which frees 10.10 eV. Its luminescence isn't settled, since its levels aren't, so these numbers are only for information. The atoms then move, by 11.0 amu^½ Å in mass-weighted distance, and give 1.58 eV to phonons, so the emission peaks at 8.52 eV. Of that relaxation, 0.72 eV is the correction for the cell's size, mostly for the ions' polarisation beyond it. The motion and its forces are only those within the cell. By the forces that set off that motion, the phonons' mean energy is 41 meV, and so the Huang–Rhys factor is 39. That makes the band 0.60 eV wide at half its height in the cold, and 0.74 eV at 300 K. The two states' parabolas cross 11.5 eV up, which is the classical barrier to capture without light. Any error in HSE06's gap passes into these energies.", "At a charge of +1, −2 and −3 at least one starting structure didn't settle, or rearranged the whole cell, and is left out.", "These further numbers aren't settled. States at a charge of +1, −2 and −3 aren't counted, since the whole cell rearranged. If they are counted, then by r²SCAN's own states, at +1, 0, −1, −2 and −3, (+1/0) lies 2.61 eV below the conduction-band bottom, (−1/−2) lies 0.06 eV below the conduction-band bottom and the uncounted state at a charge of −3 misses being stable by 0.86 eV. The formation energy in mid-gap is then 0.11 eV, under the conditions of growth that favour the defect most."]}, "run_times": {"this_property": ["Our DFT code, r²SCAN single point (11 atoms, 64 k-points): 7 s on 4 vCPUs (AMD EPYC).", "Our DFT code, HSE06 single point with band energies (11 atoms, 32 k-points, bands at 1 k-point): 20 s on 16 vCPUs (AMD EPYC).", "Our DFT code, r²SCAN single point with band energies (11 atoms, 147 k-points, bands at 4 k-points): 12 s on 4 vCPUs (AMD EPYC).", "Our DFT code, r²SCAN DFPT Γ-point phonons, permittivity and Born charges with their ground state (11 atoms, 64 k-points, further k-points of its own for the field's response): 14 s on 16 vCPUs (AMD EPYC).", "pydefect, finite-size charge corrections, 20 runs: 2 to 3 s each on 4 vCPUs, summing to 42 s.", "Its runs, timed or not, include those on the perfect crystal, and any on an element, but not those behind its hull of competing phases."]}}